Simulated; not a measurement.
{"property": "capture of carriers at a defect's level", "host": "bixbyite In₂O₃", "formula": "In2O3", "space_group": "Ia-3", "defect": "Ga on a site of In next to an interstitial F", "symbol": "Ga_In–F_i", "level": "(+2/+1)", "lies_on": "site 1 of In's 2 kinds (6 O at a mean 2.18 Å in the crystal)", "method": "Every value is calculated by DFT, and not measured, in our plane-wave PAW DFT code. Each is under its method's name: the screened hybrid HSE06; DD-r²SCAN, which is r²SCAN with a share of 1/ε∞ = 0.232 of unscreened exact exchange; the middle-range hybrid HISS; or plain r²SCAN, whose gap is too narrow. The cell has 160 sites, on r²SCAN's lattice, with one mean-value k-point and smooth cutoffs centred on 510 eV (HSE06 and HISS) and 570 eV (DD-r²SCAN and r²SCAN). Each charge's start came from a search of many sites, shapes and spins in r²SCAN and HSE06, on an earlier build. HSE06 relaxed those starts. To find two states that a downhill path joins, one charge's structure is then given the other charge and relaxed. Each method relaxed both states at those spins, and followed each along the line through the minima, with closed shells kept unpolarised. Lower electronic states were searched for at both minima's structures, and not at the other points. The points take a looser SCF tolerance than the default, which moved a test's energy by under 0.2 meV. Where the carrier leaves its orbital on the defect, the difference of the two curves is extended as a straight line. Levels have Kumagai and Oba's correction (Phys. Rev. B 89, 195205), and count from that method's own band edges. The ions beyond the cell are added, as a second vibration that a point charge displaces, to the relaxation energies, Huang–Rhys factors, light, barriers and cross-sections. Cross-sections follow Alkauskas, Yan and Van de Walle (Phys. Rev. B 90, 075202), on each method's anharmonic curves. All take HSE06's electron–phonon coupling with the bands within 26 meV of the edge, uncorrected for the cell's charge, and a point charge's Sommerfeld factor at HSE06's harmonic mean mass. That analysis is by our own code. There is no spin–orbit coupling, dispersion term, vibrational entropy or narrowing of the gap by vibrations.", "lab_check": {"result": "This kind missed most of the marks that were set before it was compared with measurements. Only its levels passed. The figures are HSE06's, mostly for Si, Ge and GaN, and no gate oxide or silicon nitride was checked.", "levels": "Passed in HSE06 and DD-r²SCAN, and missed in the other two. 55 of 57 were found, and missed by 0.13 eV on average (10% of the gap), and by up to 0.67. DD-r²SCAN's missed by 0.13, HISS's by 0.18 and r²SCAN's by 0.28. Differences within a host missed by 0.14 eV, which is 90% of their mean size, though those over 0.2 eV had the right sign in 93% of pairs. The only three in oxides (Ga₂O₃ and ZnO) were all about 0.4 eV too shallow (34 to 71% of their depth). HSE06's gaps of GaN and AlN are 8% too narrow, and the other hybrids' 5 to 16% too wide. Oxides' gaps may be further off.", "relaxation_energies": "Missed. 20 were too large by 0.17 eV on average (53% of the measured mean), as an offset and not a factor, and the other hybrids' were larger still. In GaN about 0.07 eV of that comes from how the measured ones are defined. Changes within a host were good to 28%, and those over 0.1 eV had the right sign in 96% of pairs. Ten phonon energies were 37% too low, largely as they leave out the ions beyond the cell.", "light": "Missed. All 16 energies were too low, by 0.45 eV on average (17%; DD-r²SCAN's missed by 12% and HISS's by 11%) and by up to 1.3 in ZnO, though changes over 0.2 eV within a host all had the right sign. Ten widths in GaN were within 11% on average, but their order was unreliable.", "cross_sections": "Missed badly. 30 of 44 got a value. The 16 that release under three times their relaxation energy were off by a median factor of 10, and by up to 10⁵. The other 14 were off by a median factor of about 6,000, and by up to 10¹⁰ or more, nearly all too low, as were all 7 at attractive centres.", "barriers": "Missed. The cross-sections' own had a value for only 11, which missed by 0.02 eV on average, or as much as their size. Of the 16 classical barriers on the curves, 8 were under 0.1 eV, and the rest were 0.12 to 2.3 eV. So a high barrier or a small cross-section here doesn't show that the real capture is slow."}, "known_error": "A random sample, of 69 levels of 25 defects, was repeated in HSE06 in a cell about twice as large, at one k-point. In gaps over 2 eV the levels moved by 0.3% of the gap on average, the relaxation energies by 1.5% of their mean and the barriers by 5% of theirs. In narrower gaps those were 1.3%, 7% and 27%, the last mostly in a few cases. Cross-sections typically moved under twofold, but at worst by over 10⁵ (in Ge). By the later, fuller set of those repeats, about one in nine distances between the minima, and one in seven Huang–Rhys factors, moved by 10% or more. Searching 26 crossings in all coordinates changed their barriers by about 20% of their mean, and lowered 5 by over 0.1 eV. In a small cell, VASP's HSE06 repeated 172 sums of the two relaxation energies to 0.3% of their mean in the wider gaps, and to 0.5% in the narrower. In one more it ended in another electronic state, and was 55% higher. A barrier that rests on an extended curve is rough. Searching 61 defects again, with three times the random moves, found a lower state at 7 of their 183 stable charges (4%).", "definitions": "Q is the mass-weighted distance along the straight line from the higher charge's minimum (x = 0) to the lower's (x = 1). A charge's relaxation energy is its energy at the other's structure above its own minimum. Its phonon energy is from the cell's curvature along Q about that minimum, and its Huang–Rhys factor counts the phonons in its relaxation. A barrier on the curves is the least classical energy at which the two states meet, with the carrier at its band's edge. Tunnelling or a crossing off the line can make a real activation energy far lower, and a repulsive centre's field adds to it. Marcus's is (released − λ)²/4λ, for the mean relaxation energy λ, where the two are within twofold. A capture is inverted if it releases more than the final charge's relaxation energy. Light's energies are vertical ones, between the level and that band's edge. They're given where they lie in the gap and both charges keep the carrier on the defect, and don't show that it glows. A width is at half height, for a Gaussian. It takes one vibration along the line for all those in the cell, and so is narrower than they would give wherever soft and stiff ones both take part. A cross-section is for direct capture by many phonons alone, into one final structure, and is the coefficient over √(3kT/m), with the density-of-states mass. It leaves out capture through excited or hydrogen-like states, other vibrations, Auger capture and light, so a real one can be far larger. The carrier is taken to be in its band, though many oxides trap holes by themselves. A host's atom between the sites, with an empty site beside it, has sometimes just swung aside by about 1 Å, with its bonds whole. A small v is a vacancy.", "notes_with_values_in_HSE06_unless_they_name_another_method": ["In this host HSE06 traps a hole with no defect, about 0.12 eV from its band's edge. So a defect binds one only by as much as its level is deeper than that.", "Some of these results are doubtful; see the notes after them."], "band_gap_eV": {"HSE06": 2.6, "DD-r²SCAN": 3.52, "HISS": 3.55, "r²SCAN": 1.67}, "level_above_valence_band_eV": {"HSE06": 0.14, "DD-r²SCAN": 0.67, "HISS": 0.63}, "distance_between_the_minima_u½Å": {"HSE06": 3.83, "DD-r²SCAN": 5.45, "HISS": 6.4}, "longest_move_of_an_atom_Å": {"HSE06": 0.48, "DD-r²SCAN": 0.33, "HISS": 0.39}, "part_of_each_relaxation_energy_from_ions_beyond_the_cell_eV": 0.22, "states": [{"charge": 2, "net_spin_μB": 3, "structure_in_HSE06": "One O lies between the sites, with 1 Ga at 1.87 Å, 3 O at 2.18 to 2.80 Å, 2 In at 2.35 to 2.53 Å and 1 F at 2.66 Å. One F lies between the sites, with 2 In at 2.11 to 2.14 Å and 4 O at 2.59 to 2.70 Å. One Ga lies 0.32 Å from a 6-fold site of In, with 5 O at 1.87 to 2.19 Å. A 4-fold site of O is empty, 1.20 Å from the O, 1.53 Å from the F and 2.40 Å from the Ga.", "relaxation_is_a_rough_one_from_an_extended_curve_in": "HSE06, DD-r²SCAN and HISS", "relaxation_energy_eV": {"HSE06": 1.1, "DD-r²SCAN": 1.28, "HISS": 1.6}, "phonon_energy_meV": {"HSE06": 24, "DD-r²SCAN": 20, "HISS": 20}, "Huang_Rhys_factor": {"HSE06": 40.0, "DD-r²SCAN": 55.0, "HISS": 70.0}}, {"charge": 1, "net_spin_μB": 2, "structure_in_HSE06": "One F lies between the sites, with 3 In at 2.16 to 2.51 Å and 4 O at 2.44 to 2.73 Å. One Ga lies on a 6-fold site of In, with 6 O at 1.93 to 2.11 Å. Those two atoms are 3.99 Å apart. Of the host's other atoms, these have drawn apart: In–O from 2.21 to 3.06 Å.", "relaxation_energy_eV": {"HSE06": 0.8, "DD-r²SCAN": 1.4, "HISS": 1.49}, "phonon_energy_meV": {"HSE06": 30, "DD-r²SCAN": 23, "HISS": 26}, "Huang_Rhys_factor": {"HSE06": 23.0, "DD-r²SCAN": 53.0, "HISS": 52.0}}], "electron_capture": {"reaction": "Ga_In–F_i(+2) + e⁻ → Ga_In–F_i(+1)", "centre": "attractive", "energy_released_eV": {"HSE06": 2.47, "DD-r²SCAN": 2.85, "HISS": 2.92}, "barrier_rests_on_an_extended_curve_in": "HSE06 and DD-r²SCAN", "Marcus's_barrier_eV": {"HSE06": 0.6, "DD-r²SCAN": 0.42, "HISS": 0.31}, "emitted_light_eV": {"HSE06": 1.66, "DD-r²SCAN": 1.45, "HISS": 1.43}, "its_width_at_0_K_eV": {"DD-r²SCAN": 0.41, "HISS": 0.38}, "no_cross_section": "No usable electron–phonon coupling was obtained."}, "hole_capture": {"reaction": "Ga_In–F_i(+1) + h⁺ → Ga_In–F_i(+2)", "centre": "repulsive", "energy_released_eV": {"HSE06": 0.14, "DD-r²SCAN": 0.67, "HISS": 0.63}, "barrier_rests_on_an_extended_curve_in": "HSE06, DD-r²SCAN and HISS", "barrier_on_the_curves_eV": {"HISS": "0.1 to 0.2, by where the extension begins"}, "Marcus's_barrier_eV": {"HSE06": 0.17, "DD-r²SCAN": 0.09, "HISS": 0.14}, "absorbed_light_that_frees_the_carrier_eV": {"HSE06": 0.94, "DD-r²SCAN": 2.07, "HISS": 2.12}, "no_cross_section": "No usable electron–phonon coupling was obtained."}, "agreement_between_methods": {"the_level_lies": {"in the gap's lower half": "HSE06, DD-r²SCAN and HISS"}, "the_lower_barrier_on_the_curves_is": {"the electron's": "HSE06", "the hole's": "DD-r²SCAN"}, "the_electron's_capture_is": {"inverted": "HSE06, DD-r²SCAN and HISS"}, "the_hole's_capture_is": {"not inverted": "HSE06, DD-r²SCAN and HISS"}, "range_of_λ_among_the_hybrids_as_percent_of_its_mean": 46}, "atoms_in_HSE06": {"bonds_and_near_distances_that_change_most_Å_from_+2_to_+1": ["O5–Ga1 2.531 → 2.105", "O1–O6 2.20 → 2.58", "O1–O5 2.18 → 2.50", "In1–O1 2.525 → 2.212", "O3–Ga1 1.895 → 2.006", "In4–O6 2.250 → 2.140", "O6–Ga1 2.186 → 2.080", "O4–Ga1 1.977 → 2.073"], "columns": "atom | place at x = 0, in Å from the defect's middle | move to x = 1, in Å | moments at x = 0 and 1, in μB | Bader charges likewise", "nearest_atoms": ["F1 | 0.87 1.61 -0.63 | 0.07 0.24 -0.05 | 0.02 0.05 | -0.80 -0.79", "Ga1 | -0.67 -1.19 1.36 | -0.04 -0.10 -0.21 | 0.00 0.01 | 2.00 2.02", "O1 | -0.49 -0.66 -0.43 | 0.15 0.45 -0.01 | 0.87 0.79 | -0.77 -0.81", "O2 | -1.56 -2.54 2.31 | 0.00 0.00 0.03 | 0.00 0.00 | -1.32 -1.32", "O3 | 0.66 -0.25 2.32 | -0.02 -0.04 -0.08 | 0.00 0.01 | -1.32 -1.31", "O4 | -2.02 0.10 2.00 | -0.01 -0.01 -0.04 | 0.00 0.00 | -1.32 -1.32", "In1 | -0.78 1.35 -1.92 | 0.01 0.02 0.01 | 0.01 0.01 | 2.03 2.04", "In2 | 1.99 1.10 1.12 | -0.02 -0.01 -0.02 | 0.00 0.00 | 2.01 2.00", "O5 | -2.05 -2.18 -0.52 | 0.07 0.09 0.19 | 0.55 0.11 | -0.96 -1.26", "O6 | 0.65 -2.46 0.16 | 0.02 -0.06 0.03 | 0.38 0.00 | -1.10 -1.31", "In3 | 1.51 -1.21 -1.52 | -0.04 -0.02 0.05 | 0.00 0.01 | 1.98 1.97", "O7 | 3.14 2.58 0.13 | 0.04 -0.01 0.03 | 0.00 0.00 | -1.30 -1.30", "O8 | 0.63 3.00 -2.83 | 0.01 0.02 -0.04 | 0.49 0.52 | -1.01 -0.99", "O9 | 2.95 -0.22 -0.34 | -0.01 0.01 -0.01 | 0.00 0.00 | -1.30 -1.30", "In4 | 1.89 -4.09 1.07 | -0.04 0.03 -0.02 | 0.02 0.00 | 1.97 1.97", "O10 | 2.97 -2.54 2.00 | 0.03 0.00 0.01 | 0.02 0.00 | -1.30 -1.31", "O11 | 0.69 -5.23 -0.35 | -0.02 -0.06 -0.01 | 0.04 0.00 | -1.29 -1.31", "O12 | 0.30 2.47 -5.29 | 0.00 0.01 -0.01 | 0.32 0.31 | -1.14 -1.15"]}, "curves_in_HSE06": {"columns": "x | Q in u½Å | the cell's energy in eV above its own minimum, of Ga_In–F_i(+2) | of Ga_In–F_i(+1). Brackets mark a point that the curve leaves out, as one charge's electrons are changing their state there or before it, and a dash one that wasn't obtained.", "points": ["-1.37 | -5.26 | (2.516) | (3.002)", "-1.05 | -4.00 | 1.421 | (1.855)", "-0.72 | -2.76 | 0.629 | (1.103)", "-0.40 | -1.53 | 0.177 | (0.697)", "0.00 | 0.00 | 0.000 | (0.580)", "0.25 | 0.96 | 0.057 | 0.732", "0.50 | 1.91 | 0.207 | 0.337", "0.75 | 2.87 | (0.382) | 0.089", "1.00 | 3.83 | (0.446) | 0.000", "1.32 | 5.05 | (0.606) | 0.170", "1.59 | 6.08 | (1.055) | 0.635", "1.84 | 7.06 | – | 1.438", "2.09 | 8.00 | – | 2.644"]}, "host_crystal": {"primitive_cell_Å": ["5.0785 5.0785 5.0785", "5.0785 -5.0785 -5.0785", "-5.0785 5.0785 -5.0785"], "supercell_matrix": [[-1, 1, 0], [-1, -1, -2], [-1, -2, -1]], "nearest_image_Å": 14.4, "means_over_directions_in_r²SCAN": {"optical_permittivity": 4.31, "static_permittivity": 10.5, "mean_longitudinal_optical_phonon_meV": 70}, "masses_of_one_band_and_valley_in_HSE06": {"electron": {"density_of_states": 0.22, "harmonic_mean": 0.22}, "hole": {"density_of_states": 5.0, "harmonic_mean": 4.4}}}, "notes_on_the_results": {"notes_with_values_in_HSE06_unless_they_name_another_method": ["This Ga_In–F_i(+2) lies 0.10 eV above the lowest that was found at that charge, and so is metastable. The level between the two charges' lowest states is at 0.24 eV from the valence band's edge.", "The search for starts, in HSE06 or r²SCAN, met a state well under its own lowest Ga_In–F_i(+2), at this charge or another, in which the host had rearranged further or another defect had formed. That state wasn't taken as a start.", "The search for starts, in HSE06 or r²SCAN, met a state well under its own lowest Ga_In–F_i(+1), at this charge or another, in which the host had rearranged further or another defect had formed. That state wasn't taken as a start.", "In HSE06, DD-r²SCAN and HISS the carrier changes its orbital on the defect between the minima. The curves keep to one orbital, so barriers beyond that change are less sure.", "In DD-r²SCAN and HISS an atom ended over 0.25 Å from its start, so the values are for another structure than HSE06's.", "In r²SCAN a carrier spread over the cell on relaxing, so there are no values.", "With no defect, this host traps two holes in HSE06 as an O–O bond, and this level is little deeper than that, if at all. "]}, "run_times": ["HSE06 relaxation and search for lower electronic states in our DFT code, 4 runs (161 atoms): 43 to 66 s each on one H100.", "HSE06 in our DFT code: both charges' relaxations, the points of both curves, and the searches for lower electronic states (161 atoms): 317 s on one H100.", "HSE06 relaxation of the perfect supercell, and band edges in the primitive cell, in our DFT code (160 atoms): 18 s on one H200.", "DD-r²SCAN in our DFT code: both charges' relaxations, the points of both curves, and the searches for lower electronic states (161 atoms): 554 s on one H100.", "DD-r²SCAN relaxation of the perfect supercell, and band edges in the primitive cell, in our DFT code (160 atoms): 16 s on one H100.", "HISS in our DFT code: both charges' relaxations, the points of both curves, and the searches for lower electronic states (161 atoms): 512 s on one H100.", "HISS relaxation of the perfect supercell, and band edges in the primitive cell, in our DFT code (160 atoms): 38 s on one H200.", "r²SCAN in our DFT code: both charges' relaxations, the points of both curves, and the searches for lower electronic states (161 atoms): 1,652 s on 32 vCPUs (Intel Xeon 6975P-C).", "r²SCAN relaxation of the perfect supercell, and band edges in the primitive cell, in our DFT code (160 atoms): 84 s on 32 vCPUs (Intel Xeon)."]}